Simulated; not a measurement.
{"formula": "MgB9N", "space_group": "R-3m", "property": "large polarons", "method": {"name": "r²SCAN, by Fröhlich's model and Feynman's solution of it, from the band masses, the Born charges and the vibrations at Γ", "program": "dft", "known_error": "In our tests on six simple semiconductors and halides, the electrons' coupling lay within 20% of the value that follows from measurements in five (listed by Devreese, arXiv:cond-mat/0004497) and was half of it in CuCl (whose measured phonon we took from memory), and holes, edges of d or f bands and compounds of Pb, Bi or Po weren't tested."}, "notes": ["Masses are in electron masses, at the polar phonons' energy from each band edge, and α is the Fröhlich coupling. The model leaves out short-range forces, which can trap a carrier whatever its α.", "Here k is in the reciprocal vectors of the cell that is given.", "The remaining notes are on the crystal's structure and ground state.", "The gap in r²SCAN is typically 20 to 30% too narrow, by our tests."], "structure": {"cell": {"a": 5.478, "c": 19.987}, "sites": [["Mg", "6c", 0, 0, 0.1959], ["B", "18h", 0.1059, 0.8941, 0.5361], ["B", "18h", 0.1078, 0.8922, 0.0676], ["B", "18h", 0.1562, 0.8438, 0.6827], ["N", "6c", 0, 0, 0.3004]], "relaxed_in": "r²SCAN", "starting_structure": "a measured one from the Crystallography Open Database"}, "values": {"electron_frohlich_coupling": 1.06, "electron_polaron_binding_meV": 35, "electron_polaron_mass_m_e": 0.52, "hole_frohlich_coupling": null, "hole_polaron_binding_meV": null, "hole_polaron_mass_m_e": null, "mean_longitudinal_polar_phonon_meV": 33}, "ground_state": {"method": "r²SCAN", "program": "dft", "energy_above_hull_meV_per_atom": 0, "magnetic_order": "none"}, "notes_on_the_results": {"notes": ["ε∞ is 6.92 and ε₀ is 14.7, and 1/ε∞ − 1/ε₀, as a mean over directions, is 0.0746. The longitudinal polar modes that screen most lie between 21 and 85 meV. One mean stands for them only roughly.", "Electrons, at the zone-boundary point k = (0.5, 0, 0.5): the conductivity mass is 0.43, and α uses ⟨√m⟩² = 0.44. Summed over the polar modes, α is 1.06, and with a mean phonon of 33 meV the length √(ħ/2mω) is 16.2 Å. The polaron is bound by 35.1 meV, and its mass is 0.52.", "Holes, at the zone-boundary point k = (0, 0, 1.5): the conductivity mass is 1.1, and α uses ⟨√m⟩² = 1.3. Summed over the polar modes, α is 1.91, and with a mean phonon of 32 meV the length √(ħ/2mω) is 9.5 Å. The polaron is bound by 63.5 meV, and its mass is 1.6. With the band's anisotropy, the coupling is taken to add to the polaron's mass as α = 2.27 would in a round band. By direction and band, the masses run from about 0.43 to 2.5 or more, so one mass stands for them only roughly. None of these numbers for the holes counts as a value, since in r²SCAN another valley, or a flat stretch of the band, lies within 0.05 eV of their edge, and the model leaves that out."]}, "run_times": {"this_property": ["r²SCAN DFPT Γ-point phonons, permittivity and Born charges with their ground state (22 atoms, 108 k-points, 144-point k-mesh for the field's response in a reduced basis): 2.0 min on 16 vCPUs (AMD EPYC).", "r²SCAN single point with band energies, 2 runs (22 atoms, 108 k-points): 3 s (bands at 98 k-points) and 3 s (bands at 56 k-points) on 16 vCPUs (AMD EPYC).", "r²SCAN single point with band energies, 2 runs (22 atoms, 108 k-points, bands at 16 k-points): 8 to 9 s each on 4 vCPUs (AMD EPYC).", "Together these used 35 vCPU-minutes."]}}